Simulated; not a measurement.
{"formula": "Mn4AlSnC2", "space_group": "P-6m2", "property": "magnetocrystalline anisotropy and orbital moments", "method": {"name": "r²SCAN with spin–orbit coupling, in the projected form, by second variation, summed by tetrahedra", "program": "dft", "known_error": "On 20 ferromagnetic metals in our tests, given their measured structures and orders, it had the measured easy direction for 16 and the anisotropy constant within a factor of two for 10, but another order can reverse its sign. r²SCAN has no unique form for spins that can tilt. On 60 random magnets with small cells, in the DFT code but with smearing, older PAW data and coarser k-meshes, the spin–orbit part in its multicollinear form, which we trust less, differed from the projected form's by a median of 21%, and had the other sign for 6. In the projected form, second variation came within 10% of self-consistent runs for 56 of the 58 of those that had both."}, "notes": ["The anisotropy is for 0 K, and includes the dipolar energy. We haven't tested the orbital moments against measurements.", "The remaining notes are on the crystal's structure and ground state.", "r²SCAN puts grey tin, the reference for Sn, about 0.1 eV per atom too far below white tin, the metal (against the real difference in Mehl et al., arXiv:2010.07168). So a metal's formation energy can be about 0.1 eV too high for each Sn atom, as our fit to measured intermetallics also finds, with a wide scatter. That changes its energy above the hull only where elemental Sn is a competing phase.", "r²SCAN can give a metal moments that are too large, or that the real one lacks, and can choose the wrong order."], "values": {"anisotropy_constant_MJ_per_m3": -0.13, "anisotropy_energy_meV_per_magnetic_atom": -0.021, "easy_plane_at_right_angles_to": "c", "direction_is_clear_of_the_k_point_error": true, "orbital_moments_μB": {"spins along c": {"Mn1": 0.027, "Mn2": 0.025}, "spins along a": {"Mn1": 0.033, "Mn2": 0.027}}}, "structure": {"cell": {"a": 2.978, "c": 12.902}, "sites": [["Mn", "2g", 0, 0, 0.32], ["Mn", "2h", "1/3", "2/3", 0.1614], ["Al", "1a", 0, 0, 0], ["Sn", "1d", "1/3", "2/3", 0.5], ["C", "2i", "2/3", "1/3", 0.2403]], "relaxed_in": "r²SCAN", "starting_structure": "a calculated one from the Open Quantum Materials Database"}, "ground_state": {"method": "r²SCAN", "program": "dft", "energy_above_hull_meV_per_atom": 105, "magnetic_order": "antiferromagnetic"}, "notes_on_the_results": {"notes": ["In the calculated order, spins are parallel out to 4.00 Å, and opposed in all of the Mn2–Mn2 pairs at 4.16 Å and in none of the Mn1–Mn1 pairs at 4.64 Å. An element's sites are numbered as they come in the structure. The real crystal's pattern can be another.", "Spin–orbit coupling is added to the collinear state by second variation. In r²SCAN the spin moments within atomic spheres are Mn1 ±2.55, Mn2 ±2.39, C ±0.29 μB.", "The spins lie in the plane at right angles to c. Along c they cost 0.0206 meV per magnetic atom more, so K = −0.133 MJ/m³, to within about 0.055 from the k-points and how they are summed.", "In meV per magnetic atom, the energy along a less that along c is made of +0.103 from spin–orbit coupling in second variation with smearing, −0.011 from removing the smearing and −0.112 from the dipolar fields between the atoms (without a sample's shape). Half the change in each element's spin–orbit energy is Mn +0.132, Al +0.000, Sn −0.035, C +0.000. That splits what two elements cause together equally between them, and would add up to the first part if second order were exact.", "Orbital moments are means over a site's atoms, projected on orthogonalised (Löwdin) atomic orbitals, in second variation, and positive where parallel to the atom's spin.", "The dipolar part is summed over the spin density of the run without spin–orbit coupling. It leaves out each atom's field on itself, taking an atom to be all the points that lie nearest to it. With touching spheres as the atoms, it would be −0.108 meV per magnetic atom, in place of −0.112.", "In its projected form, r²SCAN sees the spin density only along the direction that is being tested, so a tilt of the spins away from that direction has no exchange field.", "The finest k-mesh has 2,352 points. The directions' energies are summed on it by tetrahedra, which have no smearing but converge more slowly with the k-mesh. The density, the spin and orbital moments and the elements' shares have a Gaussian smearing of 0.1 eV. The PAW data and the cutoff, of 528 eV, are the defaults of the DFT code."]}, "run_times": {"this_property": ["r²SCAN single point (16 atoms, 294 k-points, spin-polarised): 24 s on 4 vCPUs (Intel Xeon).", "NumPy and SciPy, dipolar sum over the spin density: 5 s on 4 vCPUs (Intel Xeon).", "r²SCAN single point with force-theorem magnetic anisotropy, continued from the converged state, 2 runs (16 atoms, 294 k-points, spin-polarised): 2.1 min and 6.2 min (2,352-point k-mesh for the non-self-consistent bands) on 4 vCPUs (Intel Xeon).", "Together these used 35 vCPU-minutes."]}}